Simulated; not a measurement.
{"formula": "HoTaO4", "space_group": "C2/c", "property": "effective masses", "method": {"name": "r²SCAN without spin–orbit coupling or phonons, as the bare bands' conductivity masses, averaged over each edge's carriers at 300 K", "program": "Our DFT code and BoltzTraP2 26.3.1", "known_error": "We have no test with 4f electrons in the core, and in our tests against HSE06 with spin–orbit coupling, r²SCAN's mean masses were 8% off for the electrons of 12 semiconductors and 13% off for the holes of nine, which were mostly too light."}, "notes": ["A carrier's mass is the harmonic mean over directions.", "The distance to the next band is the least at one k-point, among the states within 0.1 eV of the edge.", "Spin–orbit coupling on its heavy atoms can change the masses markedly.", "Real 4f levels, which are left out, can lie within the gap, and then take the place of a band edge.", "Coordinates of k are in the reciprocal axes of the conventional cell.", "The remaining notes are on the crystal's structure and ground state.", "Ho is calculated as trivalent, with its 4f electrons held in the core, so their moment and levels are left out. Its PAW file is pslibrary's, regenerated with an added f projector that was set by agreement with VASP.", "The gap in r²SCAN is usually too narrow, but the 4f levels that are left out, above all Pr's and Tb's, can really lie inside a wide gap, and make the real one narrower still.", "The ground state's values with spin–orbit coupling are our DFT code's without it, plus the changes that VASP finds in r²SCAN, since our DFT code can't add it with our PAW files that hold 4f electrons in the core."], "caution": "Some of these results are doubtful; see the notes after them.", "structure": {"cell": {"a": 6.963, "b": 10.901, "c": 5.048, "beta": 130.83}, "sites": [["Ho", "4e", 0, 0.1312, 0.25], ["Ta", "4e", 0, 0.6026, 0.25], ["O", "8f", 0.1587, 0.2894, 0.6604], ["O", "8f", 0.2442, 0.4687, 0.2133]], "relaxed_in": "r²SCAN", "starting_structure": "a calculated one from the Materials Project"}, "values": {"electron_mass_mₑ": 1.5, "electron_masses_by_direction_mₑ": {"at 7° from c": 1.1, "at 7° from the normal to the bc plane": 1.8, "along b": 2.2}, "electron_density_of_states_mass_mₑ": 3.2, "effective_density_of_conduction_states_at_300_K_per_cm3": 1.4e+20, "conduction_bottom_at": "near k = (0.08, 0, 0.37)", "distance_to_the_next_conduction_band_eV": 0.08, "hole_mass_mₑ": 2.3, "hole_masses_by_direction_mₑ": {"at 14° from the normal to the ab plane": 1.2, "at 14° from a": 3.1, "along b": 6.5}, "hole_density_of_states_mass_mₑ": 2.8, "effective_density_of_valence_states_at_300_K_per_cm3": 1.2e+20, "valence_top_at": "Γ", "distance_to_the_next_valence_band_eV": 0.21}, "ground_state": {"method": "r²SCAN", "program": "our DFT code", "energy_above_hull_meV_per_atom": 0, "magnetic_order_without_4f_moments": "none"}, "notes_on_the_results": {"notes": ["HSE06 puts the conduction bottom at zone-boundary point k = (0, 1, 0), so the electrons' masses may differ from these."]}, "run_times": {"this_property": ["Our DFT code, r²SCAN single point with band energies, 5 runs (12 atoms, 75 k-points): from 7 s (bands at 114 k-points) to 13 s (bands at 320 k-points) on 16 vCPUs (AMD EPYC), summing to 50 s.", "Our DFT code, r²SCAN single point with band energies (12 atoms, 75 k-points, bands at 1 k-point): 8 s on 4 vCPUs (AMD EPYC).", "BoltzTraP2, band interpolation and Boltzmann transport (12 atoms, 5 bands, 616 irreducible k-points): 8 s on 4 vCPUs (Intel Xeon).", "Together these used 14 vCPU-minutes."]}}